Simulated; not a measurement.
{"property": "capture of carriers at a defect's level", "host": "Hf₀.₅Zr₀.₅O₂ in hafnia's polar orthorhombic form, with Hf and Zr in alternate (001) planes", "formula": "HfZrO4", "space_group": "Pc", "defect": "W on a site of Hf next to Y on a site of Zr", "symbol": "W_Hf–Y_Zr", "level": "(+1/0)", "series": ["Capture at the levels of W_Hf–Y_Zr in Hf₀.₅Zr₀.₅O₂ in hafnia's polar orthorhombic form, with Hf and Zr in alternate (001) planes", "Capture at the (+1/0) level of W_Hf in Hf₀.₅Zr₀.₅O₂ in hafnia's polar orthorhombic form, with Hf and Zr in alternate (001) planes, alone and with a neighbouring defect", "Capture at the (+1/0) level of Y_Zr in Hf₀.₅Zr₀.₅O₂ in hafnia's polar orthorhombic form, with Hf and Zr in alternate (001) planes, alone and with a neighbouring defect"], "method": "Every value is calculated by DFT, and not measured, in our plane-wave PAW DFT code. Each is under its method's name: the screened hybrid HSE06; DD-r²SCAN, which is r²SCAN with a share of 1/ε∞ = 0.205 of unscreened exact exchange; the middle-range hybrid HISS; or plain r²SCAN, whose gap is too narrow. The cell has 144 sites, on r²SCAN's lattice, with one mean-value k-point and smooth cutoffs centred on 510 eV (HSE06 and HISS) and 540 eV (DD-r²SCAN and r²SCAN). Each charge's start came from a search of many sites, shapes and spins in r²SCAN and HSE06, on an earlier build. HSE06 relaxed those starts. To find two states that a downhill path joins, one charge's structure is then given the other charge and relaxed. Each method relaxed both states at those spins, and followed each along the line through the minima, with closed shells kept unpolarised. Lower electronic states were searched for at both minima's structures, and not at the other points. The points take a looser SCF tolerance than the default, which moved a test's energy by under 0.2 meV. Where the carrier leaves its orbital on the defect, the difference of the two curves is extended as a straight line. Levels have Kumagai and Oba's correction (Phys. Rev. B 89, 195205), and count from that method's own band edges. The ions beyond the cell are added, as a second vibration that a point charge displaces, to the relaxation energies, Huang–Rhys factors, light, barriers and cross-sections. Cross-sections follow Alkauskas, Yan and Van de Walle (Phys. Rev. B 90, 075202), on each method's anharmonic curves. All take HSE06's electron–phonon coupling with the bands within 26 meV of the edge, uncorrected for the cell's charge, and a point charge's Sommerfeld factor at HSE06's harmonic mean mass. That analysis is by our own code. There is no spin–orbit coupling, dispersion term, vibrational entropy or narrowing of the gap by vibrations.", "lab_check": {"result": "This kind missed most of the marks that were set before it was compared with measurements. Only its levels passed. The figures are HSE06's, mostly for Si, Ge and GaN, and no gate oxide or silicon nitride was checked.", "levels": "Passed in HSE06 and DD-r²SCAN, and missed in the other two. 55 of 57 were found, and missed by 0.13 eV on average (10% of the gap), and by up to 0.67. DD-r²SCAN's missed by 0.13, HISS's by 0.18 and r²SCAN's by 0.28. Differences within a host missed by 0.14 eV, which is 90% of their mean size, though those over 0.2 eV had the right sign in 93% of pairs. The only three in oxides (Ga₂O₃ and ZnO) were all about 0.4 eV too shallow (34 to 71% of their depth). HSE06's gaps of GaN and AlN are 8% too narrow, and the other hybrids' 5 to 16% too wide. Oxides' gaps may be further off.", "relaxation_energies": "Missed. 20 were too large by 0.17 eV on average (53% of the measured mean), as an offset and not a factor, and the other hybrids' were larger still. In GaN about 0.07 eV of that comes from how the measured ones are defined. Changes within a host were good to 28%, and those over 0.1 eV had the right sign in 96% of pairs. Ten phonon energies were 37% too low, largely as they leave out the ions beyond the cell.", "light": "Missed. All 16 energies were too low, by 0.45 eV on average (17%; DD-r²SCAN's missed by 12% and HISS's by 11%) and by up to 1.3 in ZnO, though changes over 0.2 eV within a host all had the right sign. Ten widths in GaN were within 11% on average, but their order was unreliable.", "cross_sections": "Missed badly. 30 of 44 got a value. The 16 that release under three times their relaxation energy were off by a median factor of 10, and by up to 10⁵. The other 14 were off by a median factor of about 6,000, and by up to 10¹⁰ or more, nearly all too low, as were all 7 at attractive centres.", "barriers": "Missed. The cross-sections' own had a value for only 11, which missed by 0.02 eV on average, or as much as their size. Of the 16 classical barriers on the curves, 8 were under 0.1 eV, and the rest were 0.12 to 2.3 eV. So a high barrier or a small cross-section here doesn't show that the real capture is slow."}, "known_error": "A random sample, of 69 levels of 25 defects, was repeated in HSE06 in a cell about twice as large, at one k-point. In gaps over 2 eV the levels moved by 0.3% of the gap on average, the relaxation energies by 1.5% of their mean and the barriers by 5% of theirs. In narrower gaps those were 1.3%, 7% and 27%, the last mostly in a few cases. Cross-sections typically moved under twofold, but at worst by over 10⁵ (in Ge). By the later, fuller set of those repeats, about one in nine distances between the minima, and one in seven Huang–Rhys factors, moved by 10% or more. Searching 26 crossings in all coordinates changed their barriers by about 20% of their mean, and lowered 5 by over 0.1 eV. In a small cell, VASP's HSE06 repeated 172 sums of the two relaxation energies to 0.3% of their mean in the wider gaps, and to 0.5% in the narrower. In one more it ended in another electronic state, and was 55% higher. A barrier that rests on an extended curve is rough. Searching 61 defects again, with three times the random moves, found a lower state at 7 of their 183 stable charges (4%).", "definitions": "Q is the mass-weighted distance along the straight line from the higher charge's minimum (x = 0) to the lower's (x = 1). A charge's relaxation energy is its energy at the other's structure above its own minimum. Its phonon energy is from the cell's curvature along Q about that minimum, and its Huang–Rhys factor counts the phonons in its relaxation. A barrier on the curves is the least classical energy at which the two states meet, with the carrier at its band's edge. Tunnelling or a crossing off the line can make a real activation energy far lower, and a repulsive centre's field adds to it. Marcus's is (released − λ)²/4λ, for the mean relaxation energy λ, where the two are within twofold. A capture is inverted if it releases more than the final charge's relaxation energy. Light's energies are vertical ones, between the level and that band's edge. They're given where they lie in the gap and both charges keep the carrier on the defect, and don't show that it glows. A width is at half height, for a Gaussian. It takes one vibration along the line for all those in the cell, and so is narrower than they would give wherever soft and stiff ones both take part. A cross-section is for direct capture by many phonons alone, into one final structure, and is the coefficient over √(3kT/m), with the density-of-states mass. It leaves out capture through excited or hydrogen-like states, other vibrations, Auger capture and light, so a real one can be far larger. The carrier is taken to be in its band, though many oxides trap holes by themselves. A host's atom between the sites, with an empty site beside it, has sometimes just swung aside by about 1 Å, with its bonds whole. A small v is a vacancy.", "notes_with_values_in_HSE06_unless_they_name_another_method": ["In this host HSE06 traps a hole with no defect, about 0.35 eV from its band's edge. So a defect binds one only by as much as its level is deeper than that."], "band_gap_eV": {"HSE06": 5.62, "DD-r²SCAN": 6.33, "HISS": 6.49, "r²SCAN": 4.47}, "level_above_valence_band_eV": {"HSE06": 3.2, "DD-r²SCAN": 3.47, "HISS": 3.55, "r²SCAN": 2.57}, "distance_between_the_minima_u½Å": {"HSE06": 2.03, "DD-r²SCAN": 2.02, "HISS": 2.04, "r²SCAN": 1.83}, "longest_move_of_an_atom_Å": {"HSE06": 0.14, "DD-r²SCAN": 0.14, "HISS": 0.14, "r²SCAN": 0.12}, "part_of_each_relaxation_energy_from_ions_beyond_the_cell_eV": 0.29, "states": [{"charge": 1, "net_spin_μB": 0, "structure_in_HSE06": "One W lies on a 7-fold site of Hf, with 7 O at 1.81 to 2.23 Å. One Y lies on a 7-fold site of Zr, with 8 O at 2.21 to 3.00 Å. Those two atoms are 3.75 Å apart.", "relaxation_energy_eV": {"HSE06": 1.0, "DD-r²SCAN": 1.03, "HISS": 1.08, "r²SCAN": 0.9}, "phonon_energy_meV": {"HSE06": 40, "DD-r²SCAN": 41, "HISS": 42, "r²SCAN": 40}, "Huang_Rhys_factor": {"HSE06": 21.0, "DD-r²SCAN": 22.0, "HISS": 23.0, "r²SCAN": 19.0}}, {"charge": 0, "net_spin_μB": 1, "structure_in_HSE06": "One W lies on a 7-fold site of Hf, with 7 O at 1.87 to 2.25 Å. One Y lies on a 7-fold site of Zr, with 8 O at 2.21 to 3.03 Å. Those two atoms are 3.73 Å apart.", "relaxation_energy_eV": {"HSE06": 1.02, "DD-r²SCAN": 1.06, "HISS": 1.12, "r²SCAN": 0.91}, "phonon_energy_meV": {"HSE06": 39, "DD-r²SCAN": 40, "HISS": 41, "r²SCAN": 39}, "Huang_Rhys_factor": {"HSE06": 23.0, "DD-r²SCAN": 23.0, "HISS": 24.0, "r²SCAN": 19.0}}], "electron_capture": {"reaction": "W_Hf–Y_Zr(+1) + e⁻ → W_Hf–Y_Zr(0)", "centre": "attractive", "energy_released_eV": {"HSE06": 2.42, "DD-r²SCAN": 2.86, "HISS": 2.95, "r²SCAN": 1.89}, "barrier_rests_on_an_extended_curve_in": "HSE06, DD-r²SCAN, HISS and r²SCAN", "Marcus's_barrier_eV": {"HSE06": 0.49, "DD-r²SCAN": 0.8, "HISS": 0.77, "r²SCAN": 0.27}, "emitted_light_eV": {"HSE06": 1.4, "DD-r²SCAN": 1.81, "HISS": 1.82, "r²SCAN": 0.99}, "its_width_at_0_K_eV": {"HSE06": 0.54, "DD-r²SCAN": 0.55, "HISS": 0.57, "r²SCAN": 0.51}, "absorbed_light_that_frees_the_carrier_eV": {"HSE06": 3.42, "DD-r²SCAN": 3.89, "HISS": 4.03, "r²SCAN": 2.79}, "doubts_on_the_cross_section": "With the coupling at W_Hf–Y_Zr(+1) instead, HSE06 gives 1.8e-19 cm². An attractive centre often captures much faster through its hydrogen-like states.", "direct_multiphonon_cross_section_at_300_K_cm²": {"HSE06": 3.3e-21, "DD-r²SCAN": 1.1e-23, "HISS": 1.9e-23, "r²SCAN": 2.9e-19}, "its_range_among_the_hybrids_in_decades": 2.5, "in_HSE06": {"coupling_eV_per_u½Å": 0.0012, "coupling_taken_at": "W_Hf–Y_Zr(0)", "Sommerfeld_factor_at_300_K": 9.2, "coefficient_at_300_K_cm³_per_s": 2.9e-14, "cross_section_cm²": {"150 K": 1.3e-21, "450 K": 1.3e-20}, "its_activation_energy_near_300_K_eV": 0.07}}, "hole_capture": {"reaction": "W_Hf–Y_Zr(0) + h⁺ → W_Hf–Y_Zr(+1)", "centre": "neutral", "energy_released_eV": {"HSE06": 3.2, "DD-r²SCAN": 3.47, "HISS": 3.55, "r²SCAN": 2.57}, "Marcus's_barrier_eV": {"HSE06": 1.18, "DD-r²SCAN": 1.41, "HISS": 1.35, "r²SCAN": 0.77}, "emitted_light_eV": {"HSE06": 2.2, "DD-r²SCAN": 2.44, "HISS": 2.46, "r²SCAN": 1.67}, "its_width_at_0_K_eV": {"HSE06": 0.52, "DD-r²SCAN": 0.53, "HISS": 0.54, "r²SCAN": 0.51}, "absorbed_light_that_frees_the_carrier_eV": {"HSE06": 4.22, "DD-r²SCAN": 4.52, "HISS": 4.67, "r²SCAN": 3.48}, "doubts_on_the_cross_section": "In HSE06 the capture releases over three times its relaxation energy, where one vibration gives far too little, and other routes usually take over.", "direct_multiphonon_cross_section_at_300_K_cm²": {"HSE06": "under 1e-24", "DD-r²SCAN": "under 1e-24", "HISS": "under 1e-24", "r²SCAN": 2.3e-23}, "in_HSE06": {"coupling_eV_per_u½Å": 0.0049, "coupling_taken_at": "W_Hf–Y_Zr(+1)", "Sommerfeld_factor_at_300_K": 1.0}}, "agreement_between_methods": {"the_level_lies": {"in the gap's upper half": "HSE06, DD-r²SCAN, HISS and r²SCAN"}, "the_lower_barrier_on_the_curves_is": {"the electron's": "HSE06, DD-r²SCAN, HISS and r²SCAN"}, "the_electron's_capture_is": {"inverted": "HSE06, DD-r²SCAN, HISS and r²SCAN"}, "the_hole's_capture_is": {"inverted": "HSE06, DD-r²SCAN, HISS and r²SCAN"}, "range_of_λ_among_the_hybrids_as_percent_of_its_mean": 9}, "atoms_in_HSE06": {"orbital_that_takes_the_carrier": "By Löwdin's projections at x = 0.5 and one k-point, which can make like atoms differ, it has 67% on W1 (mostly d) and 9% on O1 (mostly p), and 1% on the half of the atoms that is furthest from the defect.", "bonds_and_near_distances_that_change_most_Å_from_+1_to_0": ["Zr1–O4 2.526 → 2.346", "Zr2–O1 2.388 → 2.226", "O1–Hf1 2.392 → 2.246", "O1–W1 1.808 → 1.938", "O4–W1 1.956 → 2.079", "O3–W1 1.933 → 1.996"], "columns": "atom | place at x = 0, in Å from the defect's middle | move to x = 1, in Å | moments at x = 0 and 1, in μB | Bader charges likewise", "nearest_atoms": ["W1 | 0.17 -1.34 -1.30 | 0.01 0.02 0.01 | 0.00 0.76 | 3.23 2.88", "Y1 | -0.17 1.34 1.30 | 0.00 0.00 -0.01 | 0.00 0.00 | 2.29 2.28", "O1 | -0.67 0.12 -1.95 | -0.06 0.11 -0.06 | 0.00 0.05 | -1.18 -1.29", "O2 | 0.65 -0.48 0.29 | 0.00 -0.02 0.03 | 0.00 0.00 | -1.25 -1.27", "O3 | 1.05 -2.58 -2.49 | 0.05 -0.01 -0.03 | 0.00 0.02 | -1.27 -1.31", "O4 | -1.08 -2.31 -0.14 | -0.11 0.01 0.08 | 0.00 0.03 | -1.29 -1.34", "O5 | 1.84 -0.39 -1.94 | -0.02 0.07 -0.08 | 0.00 0.03 | -1.31 -1.33", "O6 | 1.25 2.45 2.58 | 0.00 0.00 0.00 | 0.00 0.00 | -1.39 -1.40", "O7 | -1.43 -2.29 -2.54 | 0.01 -0.01 0.01 | 0.00 0.01 | -1.34 -1.35", "O8 | 1.43 -2.71 -0.06 | -0.04 -0.03 0.01 | 0.00 0.02 | -1.35 -1.35", "O9 | -0.84 0.31 3.19 | 0.02 0.01 0.01 | 0.00 0.00 | -1.38 -1.39", "O10 | -2.03 0.32 0.47 | -0.01 0.01 0.01 | 0.00 0.00 | -1.36 -1.36", "O11 | -1.32 2.79 -0.06 | 0.01 0.00 0.00 | 0.00 0.00 | -1.40 -1.40", "O12 | -1.48 2.76 2.58 | 0.00 0.00 -0.01 | 0.00 0.00 | -1.39 -1.39", "Hf1 | -2.57 1.39 -1.23 | 0.05 -0.03 -0.03 | 0.00 0.01 | 2.78 2.78", "Zr1 | -2.88 -1.27 1.29 | 0.02 -0.03 -0.04 | 0.00 0.01 | 2.73 2.73", "Zr2 | -0.16 1.40 -3.90 | -0.01 -0.04 0.06 | 0.00 0.01 | 2.74 2.74"]}, "curves_in_HSE06": {"columns": "x | Q in u½Å | the cell's energy in eV above its own minimum, of W_Hf–Y_Zr(+1) | of W_Hf–Y_Zr(0). Brackets mark a point that the curve leaves out, as one charge's electrons are changing their state there or before it, and a dash one that wasn't obtained.", "points": ["-1.66 | -3.36 | 2.630 | –", "-1.26 | -2.55 | 1.425 | –", "-0.85 | -1.73 | 0.621 | –", "-0.43 | -0.88 | 0.152 | (1.498)", "0.00 | 0.00 | 0.000 | 0.737", "0.25 | 0.51 | 0.047 | 0.413", "0.50 | 1.02 | 0.184 | 0.183", "0.75 | 1.52 | 0.407 | 0.046", "1.00 | 2.03 | 0.711 | 0.000", "1.44 | 2.92 | 1.437 | 0.141", "1.90 | 3.86 | 2.483 | 0.606", "2.36 | 4.80 | 3.821 | 1.413", "2.83 | 5.75 | 5.514 | 2.620"]}, "host_crystal": {"primitive_cell_Å": ["0.0000 5.0511 0.0000", "-0.0077 0.0000 5.0781", "5.2654 0.0000 -0.0080"], "supercell_matrix": [[-2, 1, -1], [1, -2, -1], [-1, -2, 1]], "nearest_image_Å": 12.5, "means_over_directions_in_r²SCAN": {"optical_permittivity": 4.88, "static_permittivity": 23.6, "mean_longitudinal_optical_phonon_meV": 83}, "masses_of_one_band_and_valley_in_HSE06": {"electron": {"density_of_states": 1.8, "harmonic_mean": 1.8}, "hole": {"density_of_states": 2.5, "harmonic_mean": 1.7}}}, "run_times": ["HSE06 relaxation and search for lower electronic states in our DFT code, 3 runs (144 atoms): 27 to 41 s each on one H100.", "HSE06 in our DFT code: both charges' relaxations, the points of both curves, and the searches for lower electronic states (144 atoms): 270 s on one H100.", "HSE06 relaxation of the perfect supercell, and band edges in the primitive cell, in our DFT code (144 atoms): 24 s on one H200.", "HSE06 electron–phonon couplings with the band edges in our DFT code (144 atoms): 145 s on one H100.", "DD-r²SCAN in our DFT code: both charges' relaxations, the points of both curves, and the searches for lower electronic states (144 atoms): 273 s on one H100.", "DD-r²SCAN relaxation of the perfect supercell, and band edges in the primitive cell, in our DFT code (144 atoms): 24 s on one H200.", "HISS in our DFT code: both charges' relaxations, the points of both curves, and the searches for lower electronic states (144 atoms): 307 s on one H100.", "HISS relaxation of the perfect supercell, and band edges in the primitive cell, in our DFT code (144 atoms): 34 s on one H200.", "r²SCAN in our DFT code: both charges' relaxations, the points of both curves, and the searches for lower electronic states (144 atoms): 777 s on 32 vCPUs (Intel Xeon 6975P-C).", "r²SCAN relaxation of the perfect supercell, and band edges in the primitive cell, in our DFT code (144 atoms): 17 s on 32 vCPUs (AMD EPYC)."]}